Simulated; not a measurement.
{"formula": "BaCe(CO3)2F", "space_group": "R-3m", "property": "magnetic ground state among collinear orders", "method": {"name": "r²SCAN+U (U = 1 eV on Ce)", "program": "dft", "known_error": "On oxides and halides of Ce and uranium we have tested it on only two measured magnets, which are too few to give its error."}, "notes": ["The moments are spins alone, and a site's is that within a sphere whose radius is about 0.4 of its atom's shortest bond.", "The electrons with a U may settle in several states, and this is the lowest that a search found in this cell. The moment on Ce is the spin alone, without the orbital moment, which opposes the spin and is usually larger.", "In our tests on UO₂, CeO₂ and CeF₃, the gap in r²SCAN+U was about 1 to 3 eV too narrow (against the measured gaps in Chen and Kaltsoyannis, J. Phys. Chem. C 126, 11426, 2022; Lukens et al., Chemical Science, 2023; and Itoh et al., Journal of Luminescence, 2009)."], "caution": "Some of these results are doubtful; see the notes after them.", "values": {"magnetic_order": "ferromagnetic", "kind_of_order_is_decided_in_this_method": false, "net_moment_μB_per_formula_unit": 1.0, "magnetisation_T": 0.082, "site_moments_μB": {"Ce": 0.94}, "list_of_orders": [{"order": "spins opposed in 2/3 of the Ce–Ce pairs at 5.08 Å, 2/3 at 6.65 Å and 2/3 at 7.36 Å", "energy_meV_per_magnetic_atom": -0.1}, {"order": "spins opposed in 2/3 of the Ce–Ce pairs at 5.08 Å, 1/3 at 6.65 Å and 1/3 at 7.36 Å", "energy_meV_per_magnetic_atom": -0.1}, {"order": "spins opposed in none of the Ce–Ce pairs at 5.08 Å, none at 6.65 Å and all at 7.36 Å", "energy_meV_per_magnetic_atom": 0.0}, {"order": "spins opposed in none of the Ce–Ce pairs at 5.08 Å, all at 6.65 Å and none at 7.36 Å", "energy_meV_per_magnetic_atom": 0.0}, {"order": "parallel spins", "energy_meV_per_magnetic_atom": 0}]}, "structure": {"cell": {"a": 5.078, "c": 38.152}, "sites": [["Ba", "3a", 0, 0, 0], ["Ba", "3b", 0, 0, 0.5], ["Ce", "6c", 0, 0, 0.2449], ["C", "6c", 0, 0, 0.1075], ["C", "6c", 0, 0, 0.3734], ["O", "18h", 0.1459, 0.8541, 0.3727], ["O", "18h", 0.1457, 0.8543, 0.1066], ["F", "6c", 0, 0, 0.1837]], "relaxed_in": "r²SCAN+U (U = 1 eV on Ce)", "starting_structure": "a measured one from the Crystallography Open Database"}, "ground_state": {"method": "r²SCAN+U", "program": "dft", "energy_above_hull_meV_per_atom": 2}, "notes_on_the_results": {"notes": ["By their coarse meshes of k-points, the list's energies can be several meV off.", "The lowest orders that were compared lie within 1 meV per magnetic atom of each other, so in this method the crystal would order only below about 10 K, if at all, unless other pairs of spins couple more strongly.", "The magnetic order is undecided, since the lowest states are too close to rank with confidence. One of them has opposed spins and no net moment, and the values are for another. The pairs that O bridges at over 140° are Ce–O–Ce at 5.08 Å (148°).", "This is the lowest state found from nine collinear starts. The list's distances and energies, per Ce, are from rougher runs with fewer k-points, on the structure relaxed from parallel spins. The differences below zero are too small for those runs to tell, and weren't followed up. In the rougher runs, an opposed order at 0.0 meV per Ce has a gap in r²SCAN+U that is 0.05 eV wider than parallel spins'. The list leaves out further states, from 0.0 up."]}}